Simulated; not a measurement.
{"formula": "Eu2O2(CO3)", "space_group": "Cmcm", "property": "magnetic ground state among collinear orders", "method": {"name": "r²SCAN", "program": "dft", "known_error": "On compounds whose moments are Eu's in our tests, it told rightly whether a magnet has a net moment or is an antiferromagnet in 40 of 65, gave a net moment to 25 of the 51 antiferromagnets, and gave moments to all 6 that have no magnetic order. Its competing phases and elements may have used any of our builds. Put on one zero, their energies agreed within 0.13 meV per atom in nine of ten, but about one magnetic run in fifty ended in another state."}, "notes": ["The moments are spins alone, and a site's is that within a sphere whose radius is about 0.4 of its atom's shortest bond.", "A label such as O1 counts that element's sites, in the structure's order.", "r²SCAN puts Eu's filled 4f levels too high, which narrows the gap of a compound of divalent Eu or closes it, and its volume can be 5% too small. It also binds trivalent Eu too weakly, by about 0.6 eV for each Eu atom beyond its usual error, in our test against measurement.", "Beside the open 4f shell of trivalent Ce, Eu or Yb, the gap in r²SCAN usually opens at the 4f levels, and was 4 to 8 times too narrow in our tests on five oxides."], "caution": "Some of these results are doubtful; see the notes after them.", "structure": {"cell": {"a": 3.885, "b": 6.925, "c": 15.329}, "sites": [["Eu", "8f", 0, 0.1673, 0.094], ["C", "4c", 0, 0.4224, 0.25], ["O", "4c", 0, 0.2382, 0.25], ["O", "8f", 0, 0.1648, 0.5563], ["O", "8f", 0, 0.4909, 0.6758]], "relaxed_in": "r²SCAN", "starting_structure": "a calculated one, made by putting other elements into a structure from the Materials Project or the Crystallography Open Database and relaxing it with the learned potential PET-OMat"}, "values": {"magnetic_order": "ferromagnetic", "kind_of_order_is_decided_in_this_method": false, "net_moment_μB_per_formula_unit": 12.0, "magnetisation_T": 1.36, "site_moments_μB": {"Eu": 5.98, "O1": -0.03, "O2": -0.12}, "list_of_orders": [{"order": "spins opposed in none of the Eu–Eu pairs at 3.66 Å, none at 3.70 Å and all at 4.78 Å", "energy_meV_per_magnetic_atom": 0.0}, {"order": "parallel spins", "energy_meV_per_magnetic_atom": 0}, {"order": "spins opposed in none of the Eu–Eu pairs at 3.66 Å, all at 3.70 Å and all at 4.78 Å", "energy_meV_per_magnetic_atom": 2.8}, {"order": "spins opposed in half of the Eu–Eu pairs at 3.66 Å, half at 3.70 Å and half at 4.78 Å", "energy_meV_per_magnetic_atom": 4.0}]}, "ground_state": {"method": "r²SCAN", "program": "dft", "energy_above_hull_meV_per_atom": 0}, "notes_on_the_results": {"notes": ["By their coarse meshes of k-points, the list's energies can be several meV off.", "Its Eu has a moment of about 6 μB, which marks it as trivalent, or nearly so. The real trivalent ion has no moment in its ground state, since its orbital moment, which is left out here, cancels its spin. r²SCAN also puts its one empty majority-spin 4f level at or just above the Fermi level, which closes any real gap or makes it far too narrow.", "The magnetic order is undecided, since the lowest states are too close to rank with confidence. One of them has opposed spins and no net moment, and the values are for another. The pairs that O bridges at over 140° are Eu–O–Eu at 4.78 Å (157°).", "This is the lowest state found from 15 collinear starts. The list's distances and energies, per Eu, are from rougher runs with fewer k-points, on the structure relaxed from parallel spins. With the full k-points, and relaxed only where that promised a gain, the best other state lies within 0.1 meV per Eu of it. The gap depends on the order: in r²SCAN and on the same k-points, another state, with opposed spins and no net moment, has a gap that is 0.11 eV wider. In the rougher runs, an opposed order at +2.8 meV per Eu has a gap in r²SCAN that is 0.33 eV wider than parallel spins'. The list leaves out further states, from +4.2 up."]}}